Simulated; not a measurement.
{"formula": "Y3As2Te", "space_group": "P-3m1", "property": "surface energy and work function", "of": {"face": "(0 0 0 1)", "termination": "half a plane of Te, with Y at 2.02 Å beneath it as cut"}, "method": {"name": "r²SCAN+rVV10 on a slab", "program": "dft", "known_error": "In our r²SCAN tests, work functions were 0.2 eV too low on average and up to 0.7 (37 faces of 16 crystals), and five elements' mean surface energies within 21% of measurement; compounds' are untested."}, "notes": ["The surface stress is rough: in our test on one face of a metal, it went from 0.8 to 1.9 N/m with the mesh and the thickness.", "The cut leaves half of one plane on each side, and a face that ends in a whole plane can have very different values.", "The cut breaks 20.0 Y–Te (3.14 Å) bonds per nm², for the two new faces together.", "The slab is bare and stoichiometric. A learned potential (PET-OMat) chose its cut and starting positions, from which r²SCAN+rVV10 relaxed it. A reconstruction may have been missed, and no other thickness was tried.", "The values leave out spin–orbit coupling."], "values": {"surface_energy_J_per_m2": 1.19, "work_function_eV": 4.47, "tensile_surface_stress_averaged_over_directions_N_per_m": 0.3, "outer_atoms_move_out_from_slab_middle_A": {"Te": -0.04}}, "structure": {"cell": {"a": 4.162, "c": 10.361}, "sites": [["Y", "1a", 0, 0, 0], ["Y", "2d", "1/3", "2/3", 0.3051], ["As", "2d", "1/3", "2/3", 0.8398], ["Te", "1b", 0, 0, 0.5]], "relaxed_in": "r²SCAN+rVV10", "starting_structure": "a calculated one from the Open Quantum Materials Database", "slab": {"atoms": 24, "thickness_A": 20.7, "surface_cell": {"a": 4.16, "b": 7.21, "gamma": 90.0}}}, "ground_state": {"method": "r²SCAN+rVV10", "program": "dft", "energy_above_hull_meV_per_atom": 1, "magnetic_order": "none"}, "run_times": {"this_property": ["The learned potential PET-OMat, first guess at the structure, which DFT may not use (6 atoms): 10 s on 4 vCPUs (AMD EPYC).", "The learned potential PET-OMat, screening and relaxations of candidate slabs, 3 runs (at most 112 atoms): from 22 s (1 face) to 2.2 min (13 faces) on 16 vCPUs (AMD EPYC), summing to 3.1 min.", "r²SCAN+rVV10 relaxation in a fixed cell, 3 runs (cell with vacuum, 4 steps): from 30 s (30 atoms, 27 k-points) to 45 s (24 atoms, 36 k-points) on 16 vCPUs (AMD EPYC), summing to 1.8 min.", "r²SCAN+rVV10 single point, 6 runs: from 20 s (6 atoms, 1,404 k-points) to 55 s (24 atoms, 78 k-points, cell with vacuum) on 16 vCPUs (AMD EPYC), summing to 3.4 min.", "Together these used 2.2 vCPU-hours.", "These runs were for 3 cuts of its faces together."]}}